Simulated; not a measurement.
{"formula": "Ba6Y2Ga4O15", "space_group": "P2/c", "property": "spin–orbit splittings at the band edges", "method": {"name": "r²SCAN with spin–orbit coupling", "program": "dft", "known_error": "In our tests on 11 semiconductors with no atom heavier than tellurium, r²SCAN's split-off energies were typically 5% under the measured ones (in Carrier and Wei, arXiv:cond-mat/0403409), while its gaps are usually too narrow, and its spin splittings have had only one test against measurement (Sakano et al., arXiv:1205.3005)."}, "notes": ["The bands, and so the gap, were made self-consistent with spin–orbit coupling, with no atom moved.", "The crystal has an inversion, which with time reversal keeps every level twofold, so no band's spins are split.", "The remaining notes are on the crystal's structure and ground state.", "The gap in r²SCAN is typically 20 to 30% too narrow, by our tests."], "values": {"r²SCAN_gap_without_the_coupling_eV": 4.35, "r²SCAN_gap_with_the_coupling_eV": 4.34, "valence_top_at": "Γ", "conduction_bottom_at": "Γ", "valence_spin_splitting_meV": 0, "valence_spin_splitting_coefficient_α_eV_Å": 0, "conduction_spin_splitting_meV": 0, "conduction_spin_splitting_coefficient_α_eV_Å": 0}, "structure": {"cell": {"a": 7.956, "b": 5.973, "c": 18.48, "beta": 91.27}, "sites": [["Ba", "2e", 0, 0.2212, 0.25], ["Ba", "2f", 0.5, 0.1719, 0.25], ["Ba", "4g", 0.0268, 0.2508, 0.5904], ["Ba", "4g", 0.5005, 0.2546, 0.9209], ["Y", "4g", 0.2466, 0.2482, 0.4103], ["Ga", "4g", 0.2296, 0.2737, 0.7665], ["Ga", "4g", 0.2452, 0.2454, 0.0582], ["O", "2e", 0, 0.6976, 0.25], ["O", "4g", 0.048, 0.2666, 0.1092], ["O", "4g", 0.2325, 0.014, 0.5029], ["O", "4g", 0.2322, 0.4824, 0.9917], ["O", "4g", 0.2478, 0.0507, 0.8368], ["O", "4g", 0.2771, 0.457, 0.3094], ["O", "4g", 0.3113, 0.1675, 0.6828], ["O", "4g", 0.4671, 0.2556, 0.0903]], "relaxed_in": "r²SCAN", "starting_structure": "a calculated one from the Materials Project"}, "ground_state": {"method": "r²SCAN", "program": "dft", "energy_above_hull_meV_per_atom": 0, "magnetic_order": "none"}, "notes_on_the_results": {"notes": ["Without the coupling, neither edge is a threefold level that lies clear of the other bands, so no split-off energy is given."]}, "run_times": {"this_property": ["r²SCAN+SOC single point with band energies (54 atoms, 12 k-points, with a search for the band edges over many further k-points): 63 s on 16 vCPUs (AMD EPYC)."]}}